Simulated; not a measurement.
{"formula": "Rb4BrCl3", "space_group": "Cmmm", "property": "refractive index and optical absorption", "method": {"name": "r²SCAN+rVV10 by independent particles, moved to HSE06's gap, without excitons, local fields, phonons or spin–orbit coupling", "program": "dft", "known_error": "In our tests on 54 crystals with direct gaps over 1.2 eV, it missed the refractive index measured below the gap by 3% on average, while Abbe numbers were about a quarter too high, and absorption near the edge was often only half the measured."}, "notes": ["The onsets rest on HSE06's gap, which is too narrow in such halides, and leave out excitons, which lower a real edge and so take back part of that error. In our tests on five, that gap lay from 1.5 eV under the measured edge of absorption to 0.3 above it.", "The remaining notes are on the crystal's structure and ground state.", "The gap of a halide in r²SCAN+rVV10 is typically 25 to 35% too narrow, by our tests."], "caution": "Some of these results are doubtful; see the notes after them.", "values": {"refractive_index_at_long_wavelengths": 1.56, "electronic_permittivity": 2.44, "refractive_index_at_589_nm": 1.58, "birefringence_at_long_wavelengths": 0.0, "birefringence_at_589_nm": 0.0, "abbe_number": 46, "onset_of_direct_absorption_at_1_per_μm_eV": 5.98, "onset_above_band_gap_eV": 0.09, "onset_of_direct_absorption_at_10_per_μm_eV": 6.87, "direct_absorption_at_589_nm_per_μm": 0, "efficiency_of_an_ideal_solar_cell_0.5_μm_thick_by_direct_absorption_percent": 0.0}, "structure": {"cell": {"a": 9.37, "b": 13.247, "c": 4.683}, "sites": [["Rb", "4g", 0.2418, 0, 0], ["Rb", "4j", 0, 0.246, 0.5], ["Br", "2c", 0.5, 0, 0.5], ["Cl", "2d", 0, 0, 0.5], ["Cl", "4e", 0.25, 0.25, 0]], "relaxed_in": "r²SCAN+rVV10", "starting_structure": "a calculated one from the Alexandria database"}, "ground_state": {"method": "r²SCAN+rVV10", "program": "dft", "energy_above_hull_meV_per_atom": 8, "magnetic_order": "none"}, "notes_on_the_results": {"notes": ["Every transition is moved up by 0.72 eV, which makes the least direct gap 5.89 eV, as in HSE06. That is also its band gap.", "The transition across r²SCAN+rVV10's least direct gap, at Γ, is allowed: its Kane energy 2|p|²/m is 1.24 eV, as a mean over polarisations (0.00 along a, 0.00 along b and 3.7 along c). Another strong transition lies only 0.09 eV higher, and isn't counted.", "Some polarisation reaches 1 per μm at 5.91 eV, and at 6.00 eV all of them do, a spread of 0.09 eV. By axis, it is first reached at 6.00 eV along a, 5.99 eV along b and 5.91 eV along c.", "Up to 13 eV, the mean ε₂, smoothed by 0.1 eV, has peaks of 3.1 at 8.6 eV and 3.8 at 11.2 eV.", "Spin–orbit coupling, which is left out, narrows the least direct gap by 0.12 eV, and may move the onsets by as much."]}, "run_times": {"this_property": ["HSE06 single point with band energies (8 atoms, 16 k-points, bands at 1 k-point): 5 s on 16 vCPUs (Intel Xeon).", "r²SCAN+rVV10 single point with independent-particle optics (8 atoms, 54 k-points, 82 bands, k·p interpolation between the k-points): 21 s on 4 vCPUs (Intel Xeon).", "r²SCAN+rVV10 single point with independent-particle optics (8 atoms, 54 k-points, 1 k-point for the optics, 27 empty bands): 13 s on 4 vCPUs (Intel Xeon).", "Together these used 3.6 vCPU-minutes."]}}